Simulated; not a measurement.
{"formula": "BiSbO3", "space_group": "Pnnm", "property": "electric field gradients and quadrupole couplings", "method": {"name": "r²SCAN+rVV10", "program": "dft", "known_error": "In our tests on 74 crystals, 83 quadrupole couplings of various elements lay typically 10% from the measured ones, and within 25% four times in five, though small ones can be far off."}, "notes": ["The gradients are for atoms at rest. Vzz is the tensor's principal value of largest size. A coupling is the size of eQVzz/h, for the isotope's tabulated quadrupole moment Q (Stone, IAEA, INDC(NDS)-0833, 2021, and for Bi arXiv:2503.19488). A site's number counts its element's sites in the structure's order. The gradients are calculated with harder PAW data than usual, which can change the gradients at elements other than Bi by about a tenth.", "Spin–orbit coupling is left out, which can move the gradients at and beside Bi and Sb. In our tests it moved some heavy elements' by next to nothing, and Bi's in Bi₂Se₃ by over half.", "The remaining notes are on the crystal's structure and ground state.", "Without spin–orbit coupling, a wide gap in r²SCAN+rVV10 of an oxide of Bi is typically within about 10% of the measured edge of absorption.", "With spin–orbit coupling a gap in r²SCAN+rVV10 is usually too narrow, so it needn't be nearer the real one than the gap without."], "caution": "The crystal's structure or ground state is in some doubt; see the notes after the results.", "structure": {"cell": {"a": 5.78, "b": 14.2, "c": 4.263}, "sites": [["Bi", "4g", 0.237, 0.0923, 0], ["Sb", "4g", 0.1883, 0.3554, 0], ["O", "4g", 0.0896, 0.2257, 0], ["O", "4g", 0.1383, 0.5984, 0], ["O", "4g", 0.4032, 0.8751, 0]], "relaxed_in": "r²SCAN+rVV10", "starting_structure": "a guess, made by putting other elements into another crystal's structure, and relaxing or resizing it with learned potentials"}, "values": {"sites": {"Bi": {"Vzz_1e21_V_per_m2": -56.0, "asymmetry": 0.26, "Vzz_axis": "at 66° to its shortest bond (to O)", "isotope": "209Bi", "quadrupole_coupling_size_MHz": 571, "highest_NQR_line_MHz": 94.7}, "Sb": {"Vzz_1e21_V_per_m2": -42.8, "asymmetry": 0.4, "isotope": "121Sb", "quadrupole_coupling_size_MHz": 561, "highest_NQR_line_MHz": 163}, "O1": {"Vzz_1e21_V_per_m2": 10.2, "asymmetry": 0.5, "isotope": "17O", "quadrupole_coupling_size_MHz": 6.34, "highest_NQR_line_MHz": 1.82}, "O2": {"Vzz_1e21_V_per_m2": -7.06, "asymmetry": 0.56, "isotope": "17O", "quadrupole_coupling_size_MHz": 4.37, "highest_NQR_line_MHz": 1.24}, "O3": {"Vzz_1e21_V_per_m2": -6.43, "asymmetry": 0.32, "isotope": "17O", "quadrupole_coupling_size_MHz": 3.98, "highest_NQR_line_MHz": 1.17}}}, "ground_state": {"method": "r²SCAN+rVV10", "program": "dft", "energy_above_hull_meV_per_atom": 89, "magnetic_order": "none"}, "notes_on_the_results": {"notes": ["By Löwdin's projections, Bi's p orbital along the axis of Vzz holds 0.76 electrons, and the two across it 0.53 each on average. These counts move charge from anions to cations, so they compare only between sites with like neighbours, and to about 0.03 electron. In our tests such counts followed large changes of a gradient, but not always those of about 10%.", "The remaining notes are on the crystal's structure and ground state.", "The crystal's relaxation began in space group P2_1/c with 20 atoms in the primitive cell, and ended within 0.03 Å of the higher symmetry of space group Pnnm.", "Learned potentials relaxed some other structures of this formula and put them higher, and DFT didn't calculate them, so one may still be lower."]}, "run_times": {"this_property": ["r²SCAN+rVV10 single point with electric field gradients (20 atoms, 112 k-points, 800 eV cutoff): 37 s on 16 vCPUs (AMD EPYC).", "r²SCAN+rVV10 single point (20 atoms, 112 k-points): 19 s on 16 vCPUs (AMD EPYC).", "Together these used 15 vCPU-minutes."]}}